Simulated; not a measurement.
{"formula": "AgAlSiO4", "space_group": "R3c", "property": "spin–orbit splittings at the band edges", "method": {"name": "r²SCAN with spin–orbit coupling", "program": "dft", "known_error": "In our tests on 11 semiconductors with no atom heavier than tellurium, r²SCAN's split-off energies were typically 5% under the measured ones (in Carrier and Wei, arXiv:cond-mat/0403409), while its gaps are usually too narrow, and its spin splittings have had only one test against measurement (Sakano et al., arXiv:1205.3005)."}, "notes": ["The bands, and so the gap, were made self-consistent with spin–orbit coupling, with no atom moved.", "Coordinates of k are in the reciprocal axes of the conventional cell.", "The remaining notes are on the crystal's structure and ground state.", "r²SCAN puts Cu's and Ag's filled d levels too high, so such a compound's gap is typically 0.8 to 1.5 eV too narrow, and can close."], "values": {"r²SCAN_gap_without_the_coupling_eV": 3.0, "r²SCAN_gap_with_the_coupling_eV": 2.9, "valence_top_at": "near k = (0.08, 0.08, 0)", "conduction_bottom_at": "Γ", "valence_spin_splitting_meV": 18, "valence_spin_splitting_coefficient_α_eV_Å": 0.12, "conduction_spin_splitting_meV": 0, "conduction_spin_splitting_coefficient_α_eV_Å": "under 0.05"}, "structure": {"cell": {"a": 12.929, "c": 15.785}, "sites": [["Ag", "18b", 0.0084, 0.5029, 0], ["Al", "18b", -0.0002, 0.2461, 0.0012], ["Si", "18b", 0.0008, 0.2505, 0.5011], ["O", "18b", 0.0345, 0.361, 0.5665], ["O", "18b", 0.0354, 0.3632, 0.073], ["O", "18b", 0.099, 0.2098, 0.5006], ["O", "18b", 0.1922, 0.3965, 0.1966]], "relaxed_in": "r²SCAN", "starting_structure": "a calculated one from the Materials Project"}, "ground_state": {"method": "r²SCAN", "program": "dft", "energy_above_hull_meV_per_atom": 68, "magnetic_order": "none"}, "notes_on_the_results": {"notes": ["Without the coupling, neither edge is a threefold level that lies clear of the other bands, so no split-off energy is given.", "Spins at the valence edge: the band's two branches lie 18 meV apart. The edge lies 0.081 Å⁻¹ from Γ, where time reversal makes them meet, and 5.2 meV higher than the band there. Near Γ they part by 2αk, with a linear coefficient α of 0.12 eV Å across [0 0 1] and next to nothing along it. The spins circle round the point at right angles to k, in Rashba's pattern. Their component along any one axis makes up at most 50% of their squared length, with each direction of k weighted by its splitting squared. Rashba's pattern makes up 100% of the spins' squared length, with the same weights.", "Spins at the conduction edge: the band's two branches lie within 1 meV of each other. Near Γ they have no splitting that is linear in k, or one with a coefficient under 0.05 eV Å."]}, "run_times": {"this_property": ["r²SCAN+SOC single point with band energies (42 atoms, 3×3×3 k-mesh, with a search for the band edges over many further k-points): 5.5 min on 16 vCPUs (Intel Xeon)."]}}